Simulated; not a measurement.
{"formula": "C18H32Cl2N12O4Zn", "space_group": "P-1", "property": "electric field gradients and quadrupole couplings", "method": {"name": "r²SCAN+rVV10", "program": "dft", "known_error": "In our tests on 74 crystals, 83 quadrupole couplings of various elements lay typically 10% from the measured ones, and within 25% four times in five, though small ones can be far off."}, "notes": ["The gradients are for atoms at rest. Vzz is the tensor's principal value of largest size. A coupling is the size of eQVzz/h, for the isotope's tabulated quadrupole moment Q (Stone, IAEA, INDC(NDS)-0833, 2021). A site's number counts its element's sites in the structure's order.", "Our tests had no ²H, and no ¹⁴N in a molecule. Where water or a CH₃, NH₃ or NH₄ group turns, a measured coupling is an average, and can be far smaller.", "The remaining notes are on the crystal's structure and ground state.", "In a crystal of molecules, the gap in r²SCAN+rVV10 was typically 35 to 45% narrower than by G₀W₀ in our tests."], "caution": "Some of these results are doubtful; see the notes after them.", "structure": {"cell": {"a": 8.439, "b": 8.301, "c": 10.727, "alpha": 71.99, "beta": 80.18, "gamma": 67.61}, "sites": [["Zn", "1a", 0, 0, 0], ["C", "2i", 0.1082, 0.4823, 0.7666], ["C", "2i", 0.1297, 0.3329, 0.8715], ["C", "2i", 0.0695, 0.6514, 0.2389], ["C", "2i", 0.1628, 0.0775, 0.2116], ["C", "2i", 0.2538, 0.9153, 0.7613], ["C", "2i", 0.3046, 0.6679, 0.9176], ["C", "2i", 0.3124, 1.0443, 0.2638], ["C", "2i", 0.3641, 0.9022, 0.1105], ["C", "2i", 0.4202, 0.6295, 0.815], ["O", "2i", 0.0353, 0.8076, 0.5243], ["O", "2i", 0.3432, 0.6489, 0.4068], ["N", "2i", -0.0182, 0.7503, 0.133], ["N", "2i", 0.0187, 0.5097, 0.3013], ["N", "2i", 0.2017, 0.8472, 0.883], ["N", "2i", 0.196, 0.9882, 0.116], ["N", "2i", 0.3845, 0.7876, 0.717], ["N", "2i", 0.4387, 0.9342, 0.1975], ["H", "2i", 0.0289, 0.081, 0.5355], ["H", "2i", 0.035, 0.1588, 0.2371], ["H", "2i", 0.1707, 0.5805, 0.7342], ["H", "2i", 0.0636, 0.4117, 0.3846], ["H", "2i", 0.1463, 0.762, 0.4767], ["H", "2i", 0.2134, 0.2828, 0.9511], ["H", "2i", 0.1674, 0.6789, 0.2728], ["H", "2i", 0.2033, 0.054, 0.7039], ["H", "2i", 0.2868, 0.5792, 1.0121], ["H", "2i", 0.3588, 0.5219, 0.4509], ["H", "2i", 0.3384, 0.0849, 0.3421], ["H", "2i", 0.4342, 0.8189, 0.0453], ["H", "2i", 0.4371, 0.1284, 0.7786], ["H", "2i", 0.4385, 0.6741, 0.4268], ["H", "2i", 0.4521, 0.8031, 0.6273], ["H", "2i", 0.5193, 0.5068, 0.8009], ["Cl", "2i", 0.3534, 0.256, 0.5248]], "relaxed_in": "r²SCAN+rVV10", "starting_structure": "a measured one from the Crystallography Open Database"}, "values": {"sites": {"Zn": {"Vzz_1e21_V_per_m2": 1.03, "asymmetry": 0.36, "isotope": "67Zn", "quadrupole_coupling_size_MHz": 3.05, "highest_NQR_line_MHz": 0.894}, "C1": {"Vzz_1e21_V_per_m2": -2.45, "asymmetry": 0.24}, "C2": {"Vzz_1e21_V_per_m2": -1.81, "asymmetry": 0.07}, "C3": {"Vzz_1e21_V_per_m2": -2.21, "asymmetry": 0.03}, "C4": {"Vzz_1e21_V_per_m2": -2.17, "asymmetry": 0.14}, "C5": {"Vzz_1e21_V_per_m2": -2.16, "asymmetry": 0.03}, "C6": {"Vzz_1e21_V_per_m2": -1.88, "asymmetry": 0.08}, "C7": {"Vzz_1e21_V_per_m2": -2.64, "asymmetry": 0.36}, "C8": {"Vzz_1e21_V_per_m2": -1.77, "asymmetry": 0.31}, "C9": {"Vzz_1e21_V_per_m2": -2.25, "asymmetry": 0.43}, "O1": {"Vzz_1e21_V_per_m2": -14.0, "asymmetry": 0.89, "isotope": "17O", "quadrupole_coupling_size_MHz": 8.65, "highest_NQR_line_MHz": 2.33}, "O2": {"Vzz_1e21_V_per_m2": -13.4, "asymmetry": 0.88, "isotope": "17O", "quadrupole_coupling_size_MHz": 8.28, "highest_NQR_line_MHz": 2.23}, "N1": {"Vzz_1e21_V_per_m2": -5.85, "asymmetry": 0.32, "isotope": "14N", "quadrupole_coupling_size_MHz": 2.89, "highest_NQR_line_MHz": 2.4}, "N2": {"Vzz_1e21_V_per_m2": -3.78, "asymmetry": 0.37, "isotope": "14N", "quadrupole_coupling_size_MHz": 1.87, "highest_NQR_line_MHz": 1.57}, "N3": {"Vzz_1e21_V_per_m2": -6.03, "asymmetry": 0.28, "isotope": "14N", "quadrupole_coupling_size_MHz": 2.98, "highest_NQR_line_MHz": 2.45}, "N4": {"Vzz_1e21_V_per_m2": -6.04, "asymmetry": 0.26, "isotope": "14N", "quadrupole_coupling_size_MHz": 2.99, "highest_NQR_line_MHz": 2.43}, "N5": {"Vzz_1e21_V_per_m2": -3.36, "asymmetry": 0.65, "isotope": "14N", "quadrupole_coupling_size_MHz": 1.66, "highest_NQR_line_MHz": 1.51}, "N6": {"Vzz_1e21_V_per_m2": -4.45, "asymmetry": 0.16, "isotope": "14N", "quadrupole_coupling_size_MHz": 2.2, "highest_NQR_line_MHz": 1.74}, "H1": {"Vzz_1e21_V_per_m2": 4.34, "asymmetry": 0.09, "isotope": "2H", "quadrupole_coupling_size_MHz": 0.3, "highest_NQR_line_MHz": 0.232}, "H2": {"Vzz_1e21_V_per_m2": 3.03, "asymmetry": 0.07, "isotope": "2H", "quadrupole_coupling_size_MHz": 0.209, "highest_NQR_line_MHz": 0.161}, "H3": {"Vzz_1e21_V_per_m2": 3.02, "asymmetry": 0.07, "isotope": "2H", "quadrupole_coupling_size_MHz": 0.208, "highest_NQR_line_MHz": 0.16}, "H4": {"Vzz_1e21_V_per_m2": 3.28, "asymmetry": 0.09, "isotope": "2H", "quadrupole_coupling_size_MHz": 0.227, "highest_NQR_line_MHz": 0.176}, "H5": {"Vzz_1e21_V_per_m2": 3.29, "asymmetry": 0.14, "isotope": "2H", "quadrupole_coupling_size_MHz": 0.227, "highest_NQR_line_MHz": 0.178}, "H6": {"Vzz_1e21_V_per_m2": 3.01, "asymmetry": 0.08, "isotope": "2H", "quadrupole_coupling_size_MHz": 0.208, "highest_NQR_line_MHz": 0.16}, "H7": {"Vzz_1e21_V_per_m2": 2.75, "asymmetry": 0.09, "isotope": "2H", "quadrupole_coupling_size_MHz": 0.19, "highest_NQR_line_MHz": 0.147}, "H8": {"Vzz_1e21_V_per_m2": 2.82, "asymmetry": 0.08, "isotope": "2H", "quadrupole_coupling_size_MHz": 0.195, "highest_NQR_line_MHz": 0.15}, "H9": {"Vzz_1e21_V_per_m2": 2.97, "asymmetry": 0.08, "isotope": "2H", "quadrupole_coupling_size_MHz": 0.206, "highest_NQR_line_MHz": 0.158}, "H10": {"Vzz_1e21_V_per_m2": 3.54, "asymmetry": 0.13, "isotope": "2H", "quadrupole_coupling_size_MHz": 0.245, "highest_NQR_line_MHz": 0.192}, "H11": {"Vzz_1e21_V_per_m2": 2.88, "asymmetry": 0.09, "isotope": "2H", "quadrupole_coupling_size_MHz": 0.199, "highest_NQR_line_MHz": 0.154}, "H12": {"Vzz_1e21_V_per_m2": 2.93, "asymmetry": 0.1, "isotope": "2H", "quadrupole_coupling_size_MHz": 0.202, "highest_NQR_line_MHz": 0.157}, "H13": {"Vzz_1e21_V_per_m2": 3.47, "asymmetry": 0.13, "isotope": "2H", "quadrupole_coupling_size_MHz": 0.239, "highest_NQR_line_MHz": 0.187}, "H14": {"Vzz_1e21_V_per_m2": 3.72, "asymmetry": 0.12, "isotope": "2H", "quadrupole_coupling_size_MHz": 0.257, "highest_NQR_line_MHz": 0.201}, "H15": {"Vzz_1e21_V_per_m2": 2.84, "asymmetry": 0.13, "isotope": "2H", "quadrupole_coupling_size_MHz": 0.196, "highest_NQR_line_MHz": 0.153}, "H16": {"Vzz_1e21_V_per_m2": 2.94, "asymmetry": 0.09, "isotope": "2H", "quadrupole_coupling_size_MHz": 0.203, "highest_NQR_line_MHz": 0.157}, "Cl": {"Vzz_1e21_V_per_m2": 1.85, "asymmetry": 0.19, "Vzz_axis": "at 31° to the line to its nearest atom, an H", "isotope": "35Cl", "quadrupole_coupling_size_MHz": 3.65, "highest_NQR_line_MHz": 1.84}}}, "ground_state": {"method": "r²SCAN+rVV10", "program": "dft", "energy_above_hull_meV_per_atom": 160, "magnetic_order": "none"}, "notes_on_the_results": {"notes": ["By Löwdin's projections, Cl's p orbital along the axis of Vzz holds 1.86 electrons, and the two across it 1.91 each on average. These counts move charge from anions to cations, so they compare only between sites with like neighbours, and to about 0.03 electron. In our tests an imbalance of under 0.2 electron followed the gradient poorly.", "Where the asymmetry is near 1, Vzz's sign and axis say little.", "The remaining notes are on the crystal's structure and ground state.", "The crystal's relaxation moved far from the starting structure.", "Its volume ends 9% smaller and its cell's b ends 9% shorter than in the measured structure from which it began. The calculation leaves out thermal and zero-point expansion."]}, "run_times": {"this_property": ["r²SCAN+rVV10 single point with electric field gradients (69 atoms, 75 k-points): 51 s on 16 vCPUs (Intel Xeon).", "r²SCAN+rVV10 single point (69 atoms, 75 k-points): 87 s on 16 vCPUs (Intel Xeon).", "Together these used 37 vCPU-minutes."]}}